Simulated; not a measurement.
{"formula": "LiCa4B3N6", "space_group": "Im-3m", "property": "Seebeck coefficient against doping and temperature", "of": {"carriers": "electrons"}, "method": {"name": "Boltzmann equation at a constant relaxation time, on HSE06's bands with spin–orbit coupling, as our own script fitted them to its levels and r²SCAN's", "program": "The DFT code and BoltzTraP2 26.3.1", "known_error": "In our only tests with gaps over 1 eV in r²SCAN, on three oxides and TiCoSb, whose gaps reach 2.2 eV, it fell short of all 14 measured coefficients, typically by a third."}, "notes": ["BoltzTraP2 interpolated the bands from 51 k-points that symmetry leaves distinct, and misses further points near the edges by about 1 meV.", "Each mass is that of one parabolic band with as many electrons and the same conductivity or Seebeck coefficient.", "While one sign of carrier conducts, the coefficient depends on how the relaxation time changes with energy, and not on its length. The second set of values has scattering in proportion to the density of states, which in doped crystals missed measurements by more, nearly always falling short, and sometimes had the wrong sign.", "The highest power factor is sought among the dopings of 10¹⁷ to 10²¹ per cm³ that give the coefficient the carriers' own sign, and leave the Fermi level within 0.5 eV of the gap.", "Doping only moves the Fermi level in the static crystal's bands, which is crude at 10²¹ per cm³. Phonon drag and polarons are left out, and whether the crystal can be so doped or so heated isn't calculated.", "The remaining notes are on the crystal's structure and ground state.", "The gap in r²SCAN is typically 20 to 30% too narrow, by our tests."], "caution": "Some of these results are doubtful; see the notes after them.", "values": {"net_doping_per_cm3": [1e+18, 1e+19, 1e+20, 1e+21], "seebeck_coefficient_microvolt_per_K": {"300 K": [-378, -189, -57, null], "600 K": [-468, -274, -107, null], "900 K": [-523, -326, -148, null]}, "seebeck_coefficient_with_scattering_by_density_of_states_microvolt_per_K": {"300 K": [-328, -147, -33, null], "600 K": [-417, -225, -69, null], "900 K": [-469, -274, -101, null]}, "conductivity_over_relaxation_time_1e18_per_ohm_m_s": {"300 K": [0.068, 0.67, 6.2, null], "600 K": [0.065, 0.64, 6.0, null], "900 K": [0.062, 0.62, 5.9, null]}, "fermi_level_above_the_conduction_band_bottom_eV": {"300 K": [-0.05, 0.02, 0.18, null], "600 K": [-0.15, -0.02, 0.17, null], "900 K": [-0.28, -0.09, 0.15, null]}, "conductivity_mass_in_electron_masses": {"300 K": [0.42, 0.42, 0.45, null], "600 K": [0.43, 0.44, 0.47, null], "900 K": [0.45, 0.46, 0.48, null]}, "seebeck_mass_in_electron_masses": {"300 K": [0.41, 0.41, 0.42, null], "600 K": [0.41, 0.41, 0.42, null], "900 K": [0.42, 0.42, 0.43, null]}, "highest_power_factor_over_relaxation_time_1e10_W_per_m_K2_s": {"300 K": 2.6, "600 K": 7.1, "900 K": 13}, "doping_at_that_power_factor_per_cm3": {"300 K": 2e+19, "600 K": 6e+19, "900 K": 1e+20}, "seebeck_coefficient_at_that_power_factor_microvolt_per_K": {"300 K": -130, "600 K": -135, "900 K": -133}, "gap_of_these_bands_eV": 3.34}, "structure": {"cell": {"a": 7.085}, "sites": [["Li", "2a", 0, 0, 0], ["Ca", "8c", 0.25, 0.25, 0.25], ["B", "6b", 0, 0.5, 0.5], ["N", "12e", 0.312, 0, 0]], "relaxed_in": "r²SCAN", "starting_structure": "a measured one from the Crystallography Open Database"}, "ground_state": {"method": "r²SCAN", "program": "dft", "energy_above_hull_meV_per_atom": 0, "magnetic_order": "none"}, "notes_on_the_results": {"notes": ["The bands are r²SCAN's, corrected by a fit to HSE06's own levels at 45 k-points. Near the edges the fit misses a point that is left out of it by about 2 meV, on average.", "The bands have a gap of 3.34 eV, against a gap of 2.73 eV in r²SCAN with spin–orbit coupling.", "Within 0.3 eV of their bottom, the conduction bands have minima at Γ (one valley).", "A null Seebeck coefficient at one doping is where the Fermi level would lie over 0.5 eV beyond the gap, which wasn't calculated."]}, "run_times": {"this_property": ["r²SCAN+SOC single point with band energies, 3 runs (14 atoms, 4×4×4 k-mesh): from 14 s (bands at 59 k-points) to 17 s (bands at 16 k-points) on 16 vCPUs, summing to 48 s.", "r²SCAN+SOC single point with band energies (14 atoms, 4×4×4 k-mesh, bands at 4 k-points): 21 s on 4 vCPUs (Intel Xeon).", "Gaussian-process model of a hybrid's correction to the bands, 3 runs: 1 s each on 4 vCPUs (AMD EPYC), summing to 3 s.", "HSE06+SOC single point with band energies, 2 runs (14 atoms, 3×3×3 k-mesh, light settings): 42 s (bands at 18 k-points) and 87 s (bands at 23 k-points) on 16 vCPUs.", "BoltzTraP2, band interpolation and Boltzmann transport (14 atoms, 7 bands, 51 irreducible k-points): 4 s on 4 vCPUs (AMD EPYC).", "BoltzTraP2, band interpolation and search for valleys (14 atoms, 7 bands, 51 irreducible k-points): 2 s on 4 vCPUs (AMD EPYC).", "Together these used 49 vCPU-minutes."]}}